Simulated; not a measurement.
{"formula": "ScInO3", "space_group": "R-3", "property": "point defect", "of": {"defect": "interstitial O"}, "method": {"name": "r²SCAN supercell at one k-point, searched from several starting structures in PBEsol, relaxed in VASP, given its energies by single points in our DFT code, corrected for its size, and set against HSE06's band edges", "program": "VASP 6.6.1 for the supercells' structures, with our DFT code for their energies, our DFT code for the band edges and the permittivity, and pydefect 0.10.1 for the correction", "known_error": "This sort of defect wasn't checked systematically, but donors' levels deeper than 0.1 eV were 0.4 eV from measured ones on average, and anion vacancies' 0.6 eV; formation energies were 0.5 eV off for Schottky and Frenkel pairs, nearly all in halides, and a like calculation of neutral oxygen vacancies was 0.8 eV off. All those tests but the oxygen vacancies' had VASP's energies for the supercells, and not our DFT code's. The cells weren't relaxed again in our DFT code, which would usually change the energies only slightly. A capture's relaxation and emission peak are more sensitive to that."}, "notes": ["Charges from +2 to −2 were calculated, in a supercell of 60 atoms whose images lie 9.6 Å apart. There, at one mean-value k-point, away from Γ, VASP relaxed 19 defect structures with PBEsol, and then, with r²SCAN, the best at each charge that the defect held. A relaxation stops, often at its first step in the second functional, once it is predicted to gain under 4 meV more in the first or 8 meV in the second, and that gain is counted. One that runs out of steps may have up to 50 meV left. The size correction (after Kumagai and Oba) uses a static permittivity of 14.4 to 16.0 by axis.", "The remaining notes are on the crystal's structure and ground state.", "The gap in r²SCAN is typically 20 to 30% too narrow, by our tests."], "caution": "Some of these results are doubtful; see the notes after them.", "values": {"host_band_gap_eV": 4.88, "stable_charges": [2, 1, 0, -2], "transition_levels": [{"charges": "+2/+1", "above_valence_band_eV": 0.48, "below_conduction_band_eV": 4.39}, {"charges": "+1/0", "above_valence_band_eV": 0.97, "below_conduction_band_eV": 3.91}, {"charges": "0/-2", "above_valence_band_eV": 3.04, "below_conduction_band_eV": 1.84}], "formation_energy_with_fermi_level_at_valence_band_top_eV": {"+2": 1.2, "+1": 1.68, "0": 2.65, "-1": 5.88, "-2": 8.72}, "formation_energy_with_fermi_level_in_mid_gap_eV": 2.65, "growth_for_these_energies": {"favours_the_defect": "most", "chemical_potentials_from_elements_at_0_K_eV": {"O": -1.1}, "in_equilibrium_with": ["the phases into which the crystal would decompose, in its place", "O₂ gas at 1000 K and 1 bar"]}, "opposite_growth": {"chemical_potentials_from_elements_at_0_K_eV": {"O": -3.07}, "in_equilibrium_with": ["the phases into which the crystal would decompose, in its place", "solid In₂O₃ from the Materials Project", "solid InO from Alexandria"], "adds_to_formation_energy_eV": 1.97}, "unpaired_electrons": {"+2": 2, "+1": 1, "0": 0, "-2": 0}, "capture_of_a_carrier": {"charge_before": -2, "captures": "hole", "zero_phonon_line_eV": 2.84, "relaxation_energy_eV": 1.03, "mean_phonon_energy_meV": null, "huang_rhys_factor": null, "classical_barrier_to_nonradiative_capture_eV": null, "emission_peak_if_radiative_eV": 1.81, "emission_width_at_300_K_eV": 0.63}}, "structure": {"cell": {"a": 5.418, "c": 14.408}, "sites": [["Sc", "6c", 0, 0, 0.1455], ["In", "6c", 0, 0, 0.3579], ["O", "18f", 0.0082, 0.3029, 0.7519]], "relaxed_in": "r²SCAN", "starting_structure": "a calculated one from the Open Quantum Materials Database"}, "ground_state": {"method": "r²SCAN", "program": "our DFT code", "energy_above_hull_meV_per_atom": 37, "magnetic_order": "none"}, "notes_on_the_results": {"notes": ["Aligned by the mean electrostatic potential, HSE06's valence-band top lies 0.70 eV below r²SCAN's, and its conduction-band bottom 0.27 eV above r²SCAN's, whose gap is 3.91 eV with the supercell's settings. Unless it is said below, a deep level stays put while those edges move, so its depth changes by that edge's shift.", "The formation energies and levels are from single points in our DFT code with r²SCAN, at the same k-point, on the structures that VASP relaxed: the perfect cell's and the defect's at charges of +2, +1, 0, −1 and −2. The elements' energies are our DFT code's too, as the chemical potentials are. The structures, the spins, the orbitals that decide which states count and the relaxation that follows a capture are VASP's. So are r²SCAN's own gap and band edges above, and the energy by which the perfect crystal traps a carrier, which therefore compares only roughly with the energies here.", "The level (0/−2) takes more than one electron at once (negative U), and there the charge −1 lies 0.19 eV higher.", "At a charge of −2, it has 2 Sc at 1.90 Å. At a charge of 0, it has 1 O at 1.51 Å, and one O atom has moved 0.9 Å away from it. At a charge of +1, with one unpaired electron and 60% of the atoms' spin on two O, it has 1 O at 1.44 Å. At a charge of +2, with two unpaired electrons and 36% of the atoms' spin on one O, it has 1 O at 1.39 Å.", "These energies put the crystal 37 meV per atom above its competing phases of other formulas, so it is taken as level with them, which narrows the chemical potentials' range or fixes them. From its element at 0 K, whatever else that would form, it costs 1.10 eV less.", "At a charge of −2 the defect can capture a hole from the valence-band top, which frees 2.84 eV. The atoms then rearrange, by 16.8 amu^½ Å in mass-weighted distance, and give 1.03 eV to phonons, so the emission peaks at 1.81 eV. Of that relaxation, 0.32 eV is the correction for the cell's size, mostly for the ions' polarisation beyond it. The motion and its forces are only those within the cell. An atom moves by 1.5 Å or more, so that distance is too long if a like site lies nearer. By the forces that set off that motion, the phonons' mean energy is 53 meV, and so the Huang–Rhys factor is 19. That makes the band 0.55 eV wide at half its height in the cold, and 0.63 eV at 300 K. The two states' parabolas cross 0.79 eV up, which is the classical barrier to capture without light. Any error in HSE06's gap passes into these energies. This capture is at the level (−1/−2), 2.84 eV above the valence-band top and 2.03 eV below the conduction-band bottom. That isn't among the levels above, since the state at a charge of −1 misses being stable by 0.19 eV where it comes nearest. In that state, with one unpaired electron and 81% of the atoms' spin on two O, it has 2 O at 2.01 to 2.39 Å, 2 Sc at 2.14 to 2.21 Å and 2 In at 2.15 to 2.34 Å, and one O atom has moved 0.8 Å away from it. One pair of parabolas doesn't describe so long a move, so the phonons' energy, the Huang–Rhys factor and the barrier can't be trusted. The hole is taken from its band's edge, though by this method it first traps itself in this crystal, by 0.43 eV, which would lower the zero-phonon line by as much. In our tests in GaN, this method's emission peaks were 0.15 to 0.9 eV too low.", "O₂ is taken as no richer than at 1000 K and 1 bar, and all else is at 0 K. With the Fermi level less than 0.52 eV below the conduction-band bottom its energy is below zero, so it would form until it had pushed the Fermi level back.", "The level (+2/+1) lies inside r²SCAN's own valence band, and would leave the gap if it moved with that edge to HSE06's. By this method, the last hole at a charge of +2 is bound hardly more deeply, if at all, than one that traps itself in the perfect crystal, which gains 0.43 eV with its self-interaction avoided. So it may belong or pass to the host, and that charge may not be stable. Each charge's spin was chosen at a k-point that splits degenerate levels, and in PBEsol unless another came close there, so a higher one may be the true one. Only its likeliest places were calculated, so a lower one may have been missed. Only the nearest neighbours are listed, so longer bonds may be left out. HSE06 often makes so wide a gap too narrow, by a few tenths of an eV or, in the widest, by over 2 eV, so levels may lie further from one edge or both than is given, and one just inside the true gap may be missed. The edges' error also passes into the formation energies of charged states, and of those with a shallow or localised carrier."]}, "run_times": {"this_property": ["Our DFT code, r²SCAN single point, 7 runs: from 6 s (10 atoms, 98 k-points) to 28 s (61 atoms, 1 k-point, spin-polarised, charged cell) on 4 vCPUs (Intel Xeon), summing to 1.9 min.", "Our DFT code, HSE06 single point with band energies (10 atoms, 50 k-points, bands at 2 k-points): 25 s on 16 vCPUs (AMD EPYC).", "Our DFT code, r²SCAN single point with band energies (10 atoms, 196 k-points, bands at 4 k-points): 4 s on 4 vCPUs (AMD EPYC 9R45).", "Our DFT code, r²SCAN DFPT Γ-point phonons, permittivity and Born charges with their ground state (10 atoms, 98 k-points, further k-points of its own for the field's response): 34 s on 4 vCPUs (Intel Xeon Platinum 8488C).", "pydefect, finite-size charge corrections, 18 runs: 2 to 4 s each on 4 vCPUs (AMD EPYC), summing to 43 s.", "Its runs, timed or not, include those on the perfect crystal, and any on an element, but not those behind its hull of competing phases."]}}